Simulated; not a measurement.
{"formula": "Rh3AuGa2", "space_group": "P4/mmm", "property": "Bader charges", "method": {"name": "r²SCAN, with Bader's analysis of the density", "program": "our DFT code", "known_error": "In our tests on over 100 crystals, our DFT code's and VASP's mean charges of an element differed by 0.01 e in the median, and by about 0.3 e at most, in perchlorates, where our DFT code's match a calculation with all the electrons."}, "notes": ["Sites are numbered by element in the order of the structure's list, and are given only where an element's atoms differ by 0.05 e or more.", "A Bader charge is not an oxidation state: in a salt it's usually smaller, and in an alloy it also counts how the atoms share the space.", "Our own script averages the atoms' charges, and gives any maximum of the density on a bond between two like atoms of a non-metal or metalloid to those atoms.", "Electrons between the atoms, as in an electride, count as an atom's unless the density has a maximum there.", "The values leave out spin–orbit coupling."], "values": {"mean_charges_e": {"Rh": -0.41, "Au": -0.2, "Ga": 0.71}, "charges_of_unlike_sites_e": {"Rh1": -0.6, "Rh2": -0.31}, "mean_basin_volumes_Å3": {"Rh": 15.7, "Au": 17.7, "Ga": 10.4}}, "structure": {"cell": {"a": 2.983, "c": 9.631}, "sites": [["Rh", "1a", 0, 0, 0], ["Rh", "2g", 0, 0, 0.3029], ["Au", "1d", 0.5, 0.5, 0.5], ["Ga", "2h", 0.5, 0.5, 0.1607]], "relaxed_in": "r²SCAN", "starting_structure": "a calculated one from the Alexandria database"}, "ground_state": {"method": "r²SCAN", "program": "our DFT code", "energy_above_hull_meV_per_atom": 12, "magnetic_order": "none"}, "run_times": {"this_property": ["Our DFT code, r²SCAN single point with Bader charges (6 atoms, 1,014 k-points): 19 s on 4 vCPUs (AMD EPYC)."]}}